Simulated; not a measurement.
{"formula": "HfTe2", "space_group": "P-3m1", "property": "sound speeds, the Debye temperature, and rough estimates of the thermal conductivity", "method": {"name": "Christoffel's equation for sound, starting from the crystal as relaxed in OFR2", "program": "VASP 6.6.1", "run_in": "OFR2", "by_quantity": ["Debye temperature, longitudinal speed of sound, transverse speed of sound: OFR2, from the elastic constants"], "in_general": "The elastic constants, from strained cells in the ground state's own method, give the speeds and the Debye temperature. Cahill's model gives the conductivity of a glass, and Slack's formula a rough one for the crystal, with no scattering calculated and the anharmonicity guessed from Poisson's ratio. In our test on 51 measured crystals, with r²SCAN's elastic constants, Slack's was typically off by a factor of 2.6, either way. The ground state's own program gives the stresses. Our own scripts fit the elastic constants to them, and apply the published formulas.", "caveats": ["OFR2 has no long-range dispersion forces, so any speed that rests on contacts between neutral layers, chains or molecules is unsure."]}, "notes": ["OFR2 has no long-range dispersion forces, so any speed that rests on contacts between neutral layers, chains or molecules is unsure."], "values": {"longitudinal_sound_speed_of_a_polycrystal_in_km/s": 2.47, "shear_sound_speed_of_a_polycrystal_in_km/s": 1.53, "Debye_mean_of_the_sound_speeds_in_km/s": 1.6, "highest_sound_speed_in_any_direction_in_km/s": 3.14, "lowest_sound_speed_in_any_direction_in_km/s": 1.17, "acoustic_impedance_of_a_polycrystal_in_MRayl": 19.5, "Debye_temperature_from_the_elastic_constants_in_K": 153, "least_lattice_thermal_conductivity_at_300_K_by_Cahill's_model_in_W/(m_K)": 0.31, "lattice_thermal_conductivity_at_300_K_by_Slack's_formula_in_W/(m_K)": null}, "structure": {"cell": {"a": 3.947, "c": 6.769}, "sites": [["Hf", "1a", 0, 0, 0], ["Te", "2d", "1/3", "2/3", 0.2579]], "relaxed_in": "OFR2", "starting_structure": "a calculated one from the Materials Project"}, "notes_on_the_results": {"notes": ["Sound, from the elastic constants by VASP's OFR2: in a polycrystal 2.47 km/s lengthwise and 1.53 in shear, from a bulk modulus of 23.5 GPa, a shear modulus of 18.5 GPa and a density of 7.89 g/cm³. Its acoustic impedance is 19.5 MRayl.", "The three waves' speeds in km/s are 3.13, 2.01 and 1.17 along a; 1.87, 1.20 and 1.20 along c. Over all directions they range from 1.17 to 3.14.", "Debye temperature: 153 K, from a mean speed of 1.60 km/s, which is over the single crystal's directions and weights the slowest waves most.", "Cahill's model gives 0.31 W/(m K) at 300 K for the conductivity that its lattice would have as a glass, which is roughly the least that it could have.", "In OFR2 it is a metal, whose electrons carry and scatter heat, so Slack's estimate is left out."]}, "run_times": {"this_calculation": ["The learned potential PET-OMat, finite-difference Hessian to precondition DFT's relaxation, 4 runs (3 atoms): 11 to 13 s each on 4 vCPUs (AMD EPYC), summing to 48 s.", "VASP, OFR2 relaxation in a fixed cell for the elastic constants, 4 runs (3 atoms, 3,971 k-points, 3 steps): 7.3 to 21 min each on 32 vCPUs (AMD EPYC), summing to 49 min.", "Together these used 26 vCPU-hours."]}}